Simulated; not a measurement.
{"fragment": "BHBr2", "formula": "BHBr2", "face": "Mo(110)", "about": "Part of a network of reactions for the thermal atomic layer deposition of Mo on itself. The slab was cut from the crystal at rev-vdW-DF2's lattice (a = 3.149 Å), and is 6.7 Å thick, with its lowest 50% of atoms held. In rev-vdW-DF2's tests of this slab with Cl, CO and an adatom, a finer k-mesh than the energies' moved an energy of adsorption by up to 0.03 eV (1.5%), a wider cell (where the site was the same) by 0.02 eV (0.8%), and more held layers by 0.02 eV (0.9%), where the percentages are of those energies' mean size. ", "method": "Plane-wave PAW DFT. rev-vdW-DF2 made the structures and vibrations, from starts that learned potentials proposed, and r²SCAN+rVV10, optB88-vdW and RPBE are single points on those structures. optB88-vdW is close kin to rev-vdW-DF2, so their agreement shows little, and RPBE has no dispersion, so it binds large fragments too weakly. A star marks what is adsorbed. Each fragment is alone in its cell on a clean face, where a film that grows is crowded and rough. Energies are electronic, with no zero-point energy unless they say so. The slab is Mo64, with its lowest 32 atoms held, in a cell of 1.12 nm² by 22.5 Å, with a dipole correction. Its k-mesh is 2×2 shifted for structures and 3×3 for energies, which are extrapolated from a Gaussian smearing of 0.2 eV. Each energy had a search for lower electronic states. rev-vdW-DF2's also tested for a magnet, and the other methods have spin only where it found one. Free molecules and solids were relaxed in rev-vdW-DF2 too, in cells and meshes of their own, and each method has one cutoff for them and the slab. Atoms count as bonded within 1.22 times the sum of their covalent radii plus 0.1 Å, and hollows of different stacking aren't told apart. Wavenumbers are with the slab held still, so by the reduced mass the stretch of a bond to one of its atoms is too low, by up to about half where that atom is much the lighter.", "search": "The learned potential PET-MAD relaxed 112 starts, which were made by docking it at random sites. It then tried 64 changes to the lowest. Another learned potential relaxed 144 more starts. DFT relaxed 2 of the proposed structures.", "known_errors": ["Against 9 binding energies of H, O and small molecules on Ru, Rh and Ir, derived from measurements, the mean absolute error was 0.33 eV (29% of the mean size) in rev-vdW-DF2, 0.49 (43%) in r²SCAN+rVV10, 0.33 (29%) in optB88-vdW and 0.29 (25%) in RPBE. In rev-vdW-DF2, all of them were too strong. RPBE's error is mostly that of NH₃ and two alkanes, which it binds too weakly or not at all. In rev-vdW-DF2, 7 differences between them of over 0.2 eV (0.61 on average) were 25% off, and 100% had the right sign. So rev-vdW-DF2 missed our pass mark (0.2 eV and 25%, with differences under 50% off and 85% right in sign). Trends between faces are barely tested. No measured case had a halogen, a precursor or a large ligand, or was on Mo or a compound.", "A random 75 early fragments were searched again, about three times as hard and from another seed. In rev-vdW-DF2 that found a state over 0.1 eV lower (3% of a mean formation energy) in 6 of them, by at most 0.8 eV. The larger ones among them had had about 50 to 65 starts on PET-MAD, where later ones have 112."], "first_starts_that_became_something_else_on_PET-MAD": {"BH* + 2 Br*": 57, "BHBr* + Br*": 46}, "adsorption_energy_eV": {"reaction": "BHBr2(g) → BHBr2*", "rev-vdW-DF2": -2.78, "r²SCAN+rVV10": -3.04, "optB88-vdW": -2.69, "RPBE": -1.74, "range": "1.30 eV, 51% of their mean size (0.35 eV without RPBE)", "signs": "agree"}, "formation_energy_eV": {"reaction": "2 HBr(g) + BH3(g) → BHBr2* + 2 H2(g)", "rev-vdW-DF2": -4.34, "r²SCAN+rVV10": -4.59, "optB88-vdW": -4.25, "RPBE": -3.17, "range": "1.42 eV, 35% of their mean size (0.34 eV without RPBE)", "signs": "agree"}, "desorption": {"about": "Whole, by detailed balance with an ideal gas, assuming that every collision sticks with no barrier, on 15 sites a nm². It may react sooner. The adsorbate's atoms vibrate harmonically on a rigid slab, with imaginary modes and those under 50 cm⁻¹ raised to that, which understates the entropy of what is loosely bound.", "°C": [200, 300, 400], "rev-vdW-DF2_zero_point_change_on_adsorbing_eV": -0.01, "free_energy_of_adsorption_at_10_Pa_eV": {"rev-vdW-DF2": [-1.49, -1.22, -0.96], "r²SCAN+rVV10": [-1.74, -1.48, -1.22], "optB88-vdW": [-1.4, -1.13, -0.87], "RPBE": [-0.45, -0.19, 0.07]}, "log10_rate_constant_per_s": {"rev-vdW-DF2": [-12.0, -7.0, -3.5], "r²SCAN+rVV10": [-14.8, -9.3, -5.4], "optB88-vdW": [-11.1, -6.2, -2.8], "RPBE": [-1.0, 2.1, 4.3], "range": [13.8, 11.4, 9.7], "range_without_RPBE": [3.7, 3.1, 2.6]}}, "in_rev-vdW-DF2": {"bonded": "Br to 1 Mo (×2); B to 3 Mo; H to 1 Mo", "bonds_to_the_slab_Å": {"Br1–Mo(s)": [2.66], "B2–Mo(s)": [2.27, 2.46, 2.46], "H3–Mo(s)": [1.95], "Br4–Mo(s)": [2.66]}, "own_bonds_Å": {"Br1–B2": 2.09, "B2–H3": 1.28, "B2–Br4": 2.09}, "bader_charge_e": -0.81, "bader_charges_e": {"Br1": -0.45, "B2": 0.59, "H3": -0.51, "Br4": -0.45}, "work_function_eV": {"clean": 4.84, "with_it": 4.6}, "d_band_centre_of_the_bonded_atoms_when_clean_eV": -0.21, "largest_move_of_a_slab_atom_Å": 0.1, "wavenumbers_cm-1": "23 53 76 124 127 162 313 430 491 766 1200 1936", "structure_Å": "Br1 0.00 0.00 2.73; B2 0.39 1.80 1.74; H3 -0.64 2.53 1.97; Br4 1.96 2.76 2.73; Mo(s) 0.18 0.00 0.08; Mo(s) -0.82 2.66 0.03; Mo(s) 2.02 2.60 0.08"}, "doubts": ["Some of these results are doubtful; see the notes after them."], "notes_on_the_results": {"doubts": ["In DFT 1 of its 2 starts didn't stay whole, and the lowest of those became BHBr* + Br*, so this minimum may be a high and short-lived one, whose energy is no guide to how strongly the face binds it."]}, "run_times": ["a search for a fragment's poses with the learned potential PET-MAD (68 atoms): 613 s on 16 vCPUs (Intel Xeon).", "relaxations with a learned potential, and not DFT (68 atoms): 16 s on one shared H100.", "rev-vdW-DF2 relaxation of a slab, 3 runs (64 to 68 atoms): 29 to 346 s each on 16 vCPUs (AMD EPYC, Intel Xeon).", "rev-vdW-DF2 single point on a slab, with a search for lower electronic states, 3 runs (64 to 68 atoms): 19 to 1,238 s each on 16 vCPUs (AMD EPYC, Intel Xeon).", "r²SCAN+rVV10 single point on a slab, with a search for lower electronic states, 2 runs (64 to 68 atoms): 123 to 498 s each on 16 vCPUs (AMD EPYC, Intel Xeon).", "optB88-vdW single point on a slab, with a search for lower electronic states, 2 runs (64 to 68 atoms): 37 to 220 s each on 16 vCPUs (AMD EPYC, Intel Xeon).", "RPBE single point on a slab, with a search for lower electronic states, 2 runs (64 to 68 atoms): 32 to 113 s each on 16 vCPUs (AMD EPYC, Intel Xeon).", "rev-vdW-DF2 force constants of an adsorbate by finite differences in the DFT code (68 atoms): 454 s on 16 vCPUs (Intel Xeon)."]}